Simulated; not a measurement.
{"formula": "FrCe2Br8", "space_group": "P-1", "property": "band gap", "method": {"name": "HSE06, without phonons or spin–orbit coupling", "program": "dft", "known_error": "We have no test on such magnets, and in our tests on 44 magnetic insulators of 3d metals HSE06 missed the measured gap by 0.7 eV on average."}, "notes": ["The least direct gap is taken within one spin.", "HSE06's band edges were sought on its k-mesh, at points where the ground state's bands lie at or near their edges, and where its own levels pointed to a narrower gap. So a place that symmetry doesn't fix is usually taken from those bands, and is only rough.", "Spin–orbit coupling, which is left out, splits a partly filled f shell, and may change this gap markedly.", "Coordinates of k are in the reciprocal axes of the conventional cell.", "The remaining notes are on the crystal's structure and ground state.", "Nearly all the compounds of Fr from which the hull is built are copies of like elements' compounds, so a missing competing phase is likelier than usual.", "An order of f orbitals can distort a crystal far more here than it really does.", "r²SCAN+U can choose the wrong magnetic order, or give one to a crystal that really has none."], "caution": "Some of these results are doubtful; see the notes after them.", "values": {"band_gap_eV": 0.23, "gap_type": "indirect", "valence_top_at": "Γ", "conduction_bottom_at": "near k = (−0.39, 0.5, 0.33)", "least_direct_gap_eV": 0.31, "least_direct_gap_at": "zone-boundary point k = (−0.5, 0.5, 0.5)", "band_gap_with_spin_orbit_eV": null, "sizes_of_the_largest_moments_within_atomic_spheres_μB": {"Ce": 0.66}}, "structure": {"cell": {"a": 7.086, "b": 7.143, "c": 9.307, "alpha": 92.28, "beta": 110.12, "gamma": 101.71}, "sites": [["Fr", "1a", 0, 0, 0], ["Ce", "2i", 0.229, 0.3093, 0.56], ["Br", "2i", 0.0771, 0.5872, 0.7119], ["Br", "2i", 0.1576, 0.9178, 0.4111], ["Br", "2i", 0.434, 0.3426, 0.3309], ["Br", "2i", 0.4364, 0.1876, 0.835]], "relaxed_in": "r²SCAN+U (U = 1 eV on Ce)", "starting_structure": "a guess, made by putting other elements into another crystal's structure, with its cell estimated from like compounds, by learned potentials and a fit to DFT's volumes"}, "ground_state": {"method": "r²SCAN+U", "program": "dft", "energy_above_hull_meV_per_atom": 45, "band_gap_eV": 0.08, "band_gap_with_spin_orbit_eV": 0.08, "magnetic_order": "ferromagnetic", "kind_of_order_is_decided_in_this_method": false}, "notes_on_the_results": {"notes": ["Both edges belong to the majority spin.", "HSE06's state is the lower of two that were found with the d or f orbitals filled differently, by 1 meV per atom.", "HSE06 with spin–orbit coupling isn't set up here for magnets. The change that the coupling makes in r²SCAN+U would leave a gap of 0.23 eV, but what it does to this partly filled shell there needn't hold in HSE06.", "The remaining notes are on the crystal's structure and ground state.", "The crystal's relaxation began in space group C2/m with 11 atoms in the primitive cell, and didn't keep that symmetry.", "The magnetic order is undecided, since the lowest states are too close to rank with confidence."]}, "run_times": {"this_property": ["HSE06 single point with band energies, 3 runs (11 atoms, 18 k-points, bands at 7 k-points, spin-polarised): 8.9 to 11 min each on 32 vCPUs (Intel Xeon), summing to 30 min.", "PBEsol+U single point, 2 runs (11 atoms, 8 k-points, spin-polarised): 35 s to 6.9 min each on 4 vCPUs (Intel Xeon).", "PBEsol+U search for the lowest filling of the orbitals (11 atoms, 8 k-points, spin-polarised, light settings): 96 s on 4 vCPUs (Intel Xeon).", "Together these used 17 vCPU-hours."]}}